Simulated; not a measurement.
{"formula": "Sc", "space_group": "P6_3/mmc", "property": "a calculation that gave no result", "of": {"calculation": "magnetocrystalline anisotropy", "settings": {"functional": "r2SCAN", "self-consistent": false}}, "method": {"name": "magnetocrystalline anisotropy, for the crystal as relaxed in r²SCAN", "program": "dft"}, "notes": ["The remaining notes are on the crystal's structure and ground state.", "r²SCAN can give a metal moments that are too large, or that the real one lacks, and can choose the wrong order."], "structure": {"cell": {"a": 3.287, "c": 5.333}, "sites": [["Sc", "2c", "1/3", "2/3", 0.25]], "relaxed_in": "r²SCAN", "starting_structure": "a measured one from the Crystallography Open Database"}, "ground_state": {"method": "r²SCAN", "program": "dft", "energy_above_hull_meV_per_atom": 0, "magnetic_order": "ferromagnetic"}, "notes_on_the_results": {"notes": ["The anisotropy is not settled, since the spins' response to spin–orbit coupling could not be solved."]}, "run_times": {"this_calculation": ["r²SCAN single point with force-theorem magnetic anisotropy, stopped by an error (2 atoms, 847 k-points, spin-polarised): 3 s on 16 vCPUs (AMD EPYC)."]}}